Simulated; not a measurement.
{"formula": "Ba2FeInO6", "space_group": "Fm-3m", "property": "magnetocrystalline anisotropy and orbital moments", "method": {"name": "r²SCAN with spin–orbit coupling, by second variation with a local stand-in for r²SCAN's exchange–correlation kernel in the spins' response", "program": "dft", "known_error": "On 20 ferromagnetic metals in our tests, given their measured structures and orders, it had the measured easy direction for 15 and the anisotropy constant within a factor of two for 10, but another order can reverse its sign."}, "notes": ["These values belong to the calculated collinear order, which may well not be the real one, and another order would have others.", "The finest k-mesh has 343 points, with 83 empty bands and a smearing of 0.1 eV.", "By its cubic symmetry the crystal has no anisotropy of second order.", "The remaining notes are on the crystal's structure and ground state.", "r²SCAN+U can choose the wrong magnetic order, or give one to a crystal that really has none."], "caution": "The crystal's structure or ground state is in some doubt; see the notes after the results.", "structure": {"cell": {"a": 8.113}, "sites": [["Ba", "8c", 0.25, 0.25, 0.25], ["Fe", "4a", 0, 0, 0], ["In", "4b", 0.5, 0.5, 0.5], ["O", "24e", 0.235, 0, 0]], "relaxed_in": "r²SCAN+U (U = 2.5 eV on Fe)", "starting_structure": "a calculated one from the Alexandria database"}, "values": {"anisotropy_constant_MJ_per_m3": null}, "ground_state": {"method": "r²SCAN+U", "program": "dft", "energy_above_hull_meV_per_atom": 45, "magnetic_order": "ferromagnetic"}, "notes_on_the_results": {"notes": ["None of the figures below is given as a value, since it is an oxide or a halide that comes out as a metal, which is often false and then spoils the anisotropy.", "Spin–orbit coupling is added to the collinear state by second variation. In r²SCAN the spin moments within atomic spheres are Fe 2.56, O 0.04 μB. This calculation leaves out the U, so its moments and gap differ from the ground state's. The net spin moment gives μ₀M = 0.27 T.", "Orbital moments within atomic spheres, in second variation, with the spins along a, and positive where parallel to the atom's spin: Fe 0.003 μB.", "The remaining notes are on the crystal's structure and ground state.", "The crystal comes out as a metal with its U, which suits insulators: a U favours moments, and an order of charges or orbitals that would open a gap can be missed."]}, "run_times": {"this_property": ["r²SCAN single point with force-theorem magnetic anisotropy (10 atoms, 7×7×7 k-mesh, spin-polarised): 27 s on 4 vCPUs (AMD EPYC)."]}}